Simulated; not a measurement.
{"material": "amorphous SiO₂/largely crystalline HfO₂ with an oxide layer of 75% Mg and 25% Ba", "family": "dipole layers between amorphous silica and largely crystalline hafnia", "design": {"dopant": "Mg", "codopant": "Ba", "share": 25}, "added_cations_1e14_per_cm2": {"Ba": 1.81, "Mg": 5.44}, "method": "Learned potentials made this structure. NEP89 quenched the two films, and PET-MAD relaxed them, and then, with every mass set to 25 u, melted the middle of the stack at 5000 K, held it at 3200 K for 4.5 ps, cooled it to 1400 K in 9 ps and then to 100 K, and relaxed it. r²SCAN at 500 eV (PAW, Γ point, dipole correction) then relaxed it for up to 12 steps, towards 0.12 eV/Å. Atoms tagged 0 stayed where the potentials put them, and those tagged 2 moved as one body. The undoped stacks' and crystalline oxides' values were calculated beforehand in the DFT code, with the same PAW files. A threshold shift is the vacuum step of a blank, which is the same stack with a layer of HfO₂, less this stack's.", "check_against_measurements": "This method missed its check: for six elements, differences between mean shifts were 0.32 V off, where 0.25 was allowed and predicting no change gives 0.44. That supports a large change's direction, and not its size. The other quantities are unchecked. No measured shift was compared for Ba.", "limits": "There is no silicon channel, gate metal or fixed charge, and the layer was put at the interface by hand. The potentials have no explicit long-range electrostatics. PET-MAD's energies favour large dipoles more than r²SCAN's do, so it probably exaggerates differences between layers. The slab's free faces can set its gap. The melt's height is fixed by an assumed volume for each oxide, which the added thickness mostly repeats.", "note": "This is one small glass. Its step scatters from glass to glass by 0.6 to 1.2 V, depending on the layer, so only the mean of many is a prediction. A state's shares are as the DFT code divides it among the atoms, and another division would give other shares.", "zero_of_the_shifts": "The blank only adds HfO₂ to HfO₂, which should shift nothing, yet its vacuum step lies 0.26 ± 0.05 V from that of the stack with no layer, for an unknown cause. So the zero of these shifts is unsure by about that much, and those from the blank were mostly more negative than the measured ones.", "threshold_shift_of_all_cells_V": {"mean": -0.705, "standard_error": 0.079, "cells": 128, "mean_from_the_stack_with_no_layer": -0.441}, "r2SCAN": {"vacuum_step_hafnia_less_silica_eV": -2.032, "slab_gap_eV": 3.59, "highest_filled_state_shares": {"O": 0.93, "Si": 0.0, "Hf": 0.05, "Mg": 0.01, "Ba": 0.01}, "lowest_empty_state_shares": {"O": 0.43, "Si": 0.0, "Hf": 0.57, "Mg": 0.0, "Ba": 0.0}, "threshold_shift_V": 0.357, "largest_force_left_eV_per_angstrom": 0.133, "dopants": {"Ba": {"effective_coordination_number": 5.63, "oxygen_bond_angstrom": 2.706, "share_of_its_oxygens_on_Si": 0.38, "share_of_its_oxygens_on_Hf": 0.62}, "Mg": {"effective_coordination_number": 4.1, "oxygen_bond_angstrom": 2.015, "share_of_its_oxygens_on_Si": 0.52, "share_of_its_oxygens_on_Hf": 0.57}}, "Si_O_Si_bridges": 43, "oxygens_on_one_Si": 10, "O_O_bonds": 0}, "structure_from_the_learned_potentials": {"cell_angstrom": [10.5, 10.5, 29.0], "elements": "O O O Si O O O Si Si Si O O O O Si O O O O O O O O O O Si Si O O O Si Si O Si O O Si O O O Si Si Si O Si O O Si O O O O O O O O Si O Si O O Si Si O Si O Si Si O Si O O O Hf O O Hf O O Hf O O O Hf O O Hf Hf Hf O O Hf Hf O O O Hf Hf O O O O O O O Hf O Hf Hf Hf O O O O O O O Hf O O Hf O O Hf O Hf O O O Hf Hf O Hf O O O O O O O O Hf Hf O O Mg Mg Ba O Mg O O O Ba O Mg O Mg O Mg", "tags": "1001110110101101100000101001101011100010000010100111001000101100001101112212211111121222211122112122221221111212122211112211211111112121122221211111111111111111", "positions_angstrom": [[8.12, 10.24, 12.478], [8.244, 7.063, 5.364], [1.873, 1.411, 7.183], [4.807, 2.741, 14.243], [3.37, 6.298, 12.88], [2.398, 6.267, 10.368], [1.326, 9.439, 7.452], [7.187, 6.294, 11.191], [0.147, 3.096, 9.578], [7.905, 9.722, 8.659], [4.77, 1.248, 13.555], [9.821, 8.393, 6.642], [7.872, 7.805, 11.45], [5.625, 3.79, 13.194], [4.308, 3.884, 6.572], [0.827, 0.154, 11.755], [5.581, 2.485, 15.634], [9.495, 9.501, 8.989], [7.973, 9.884, 5.449], [5.726, 4.216, 5.849], [7.394, 2.097, 5.716], [3.8, 10.243, 7.677], [7.801, 0.928, 14.952], [7.485, 3.846, 7.766], [7.444, 5.846, 9.646], [7.238, 3.66, 6.153], [0.405, 1.994, 6.932], [1.743, 3.398, 9.399], [7.83, 5.086, 12.123], [1.698, 5.361, 7.919], [4.564, 10.187, 13.083], [2.68, 9.256, 8.3], [3.908, 3.788, 10.833], [2.017, 9.638, 11.409], [9.886, 1.244, 13.486], [7.784, 0.582, 7.779], [1.443, 4.853, 6.389], [3.001, 4.612, 5.878], [3.51, 3.652, 14.622], [8.394, 4.509, 5.374], [8.338, 4.94, 8.624], [3.43, 1.327, 7.573], [1.965, 6.646, 8.858], [0.536, 7.417, 8.915], [7.183, 9.311, 11.53], [4.382, 4.26, 8.176], [9.541, 4.294, 9.535], [0.031, 8.687, 8.045], [7.431, 8.528, 7.621], [2.336, 9.594, 9.843], [3.281, 10.25, 12.147], [5.719, 9.481, 12.153], [0.649, 3.451, 6.296], [0.347, 5.81, 5.585], [7.08, 9.84, 10.015], [4.195, 2.248, 6.485], [9.213, 5.822, 5.9], [9.158, 5.789, 7.527], [7.294, 3.974, 13.191], [9.852, 1.128, 6.052], [1.588, 8.173, 11.999], [0.522, 1.647, 12.328], [8.248, 0.815, 6.225], [3.086, 7.684, 8.24], [8.273, 8.459, 6.206], [10.147, 2.132, 8.328], [2.066, 6.578, 11.952], [3.439, 3.443, 9.393], [3.798, 1.894, 9.045], [8.27, 1.059, 13.426], [0.883, 5.674, 12.548], [5.701, 6.493, 11.702], [9.216, 1.045, 21.36], [5.293, 9.882, 22.061], [10.437, 2.451, 11.06], [4.019, 2.739, 23.258], [5.492, 6.203, 21.748], [1.25, 1.059, 17.45], [9.61, 7.89, 20.879], [3.016, 4.773, 19.346], [9.262, 6.261, 15.859], [10.056, 9.985, 15.922], [7.163, 7.303, 14.199], [2.912, 7.765, 23.005], [3.093, 6.517, 17.658], [1.124, 4.415, 21.565], [5.386, 2.669, 21.718], [7.846, 1.003, 22.896], [0.454, 6.412, 21.548], [7.692, 4.376, 14.68], [6.71, 0.714, 17.646], [7.213, 6.398, 15.907], [2.672, 4.418, 22.868], [3.473, 9.72, 23.453], [8.989, 3.903, 21.038], [7.235, 6.812, 20.701], [0.054, 2.614, 21.825], [2.378, 0.83, 19.184], [6.091, 8.151, 22.55], [6.941, 5.99, 23.246], [3.878, 4.322, 21.223], [6.406, 4.388, 21.341], [1.646, 5.54, 15.41], [8.806, 9.524, 22.859], [1.218, 8.36, 22.095], [0.328, 5.845, 16.981], [6.342, 2.626, 19.586], [7.612, 0.788, 19.435], [7.863, 4.362, 19.149], [8.067, 7.624, 22.42], [0.435, 7.61, 17.749], [9.215, 2.672, 23.378], [7.1, 8.293, 16.774], [1.541, 2.748, 23.43], [1.642, 6.174, 23.309], [1.196, 0.756, 21.89], [7.133, 9.477, 20.372], [7.218, 8.028, 18.906], [7.234, 3.648, 17.396], [7.366, 6.097, 18.203], [10.303, 9.853, 21.297], [3.946, 7.792, 21.347], [5.269, 8.457, 18.812], [5.543, 2.524, 17.669], [6.23, 0.06, 23.636], [3.52, 5.203, 16.186], [1.635, 4.324, 17.79], [1.453, 2.531, 19.802], [9.711, 4.715, 18.39], [3.492, 7.676, 19.253], [0.176, 2.851, 18.063], [4.62, 5.991, 19.71], [7.978, 4.316, 22.744], [7.747, 2.456, 12.776], [6.509, 0.941, 21.332], [1.919, 6.369, 20.039], [9.003, 2.172, 18.936], [6.74, 2.755, 23.226], [9.371, 6.048, 22.756], [3.896, 0.943, 21.382], [4.097, 6.031, 23.267], [0.213, 9.525, 17.738], [2.771, 1.139, 23.029], [4.223, 4.068, 17.755], [9.997, 2.773, 16.187], [0.271, 1.243, 15.315], [4.539, 5.023, 11.982], [4.648, 9.691, 16.665], [4.432, 9.105, 14.252], [8.038, 10.043, 16.419], [8.743, 9.648, 18.37], [1.488, 2.429, 13.317], [5.097, 6.148, 15.485], [9.681, 7.457, 13.576], [2.578, 9.363, 18.533], [5.192, 7.304, 13.642], [4.023, 1.316, 18.288], [1.752, 4.333, 13.758], [0.496, 10.347, 19.574], [8.04, 2.835, 15.834]]}, "structure_after_r2SCAN": {"cell_angstrom": [10.5, 10.5, 29.0], "elements": "O O O Si O O O Si Si Si O O O O Si O O O O O O O O O O Si Si O O O Si Si O Si O O Si O O O Si Si Si O Si O O Si O O O O O O O O Si O Si O O Si Si O Si O Si Si O Si O O O Hf O O Hf O O Hf O O O Hf O O Hf Hf Hf O O Hf Hf O O O Hf Hf O O O O O O O Hf O Hf Hf Hf O O O O O O O Hf O O Hf O O Hf O Hf O O O Hf Hf O Hf O O O O O O O O Hf Hf O O Mg Mg Ba O Mg O O O Ba O Mg O Mg O Mg", "tags": "1001110110101101100000101001101011100010000010100111001000101100001101112212211111121222211122112122221221111212122211112211211111112121122221211111111111111111", "positions_angstrom": [[8.639, 10.212, 12.312], [8.244, 7.063, 5.364], [1.873, 1.411, 7.183], [5.019, 2.67, 14.238], [3.414, 6.034, 12.833], [2.425, 6.259, 10.348], [1.326, 9.439, 7.452], [7.334, 6.293, 11.208], [0.177, 3.09, 9.565], [7.905, 9.722, 8.659], [4.8, 1.16, 13.615], [9.821, 8.393, 6.642], [8.095, 7.766, 11.449], [5.825, 3.659, 13.132], [4.308, 3.884, 6.572], [1.38, 0.266, 11.99], [5.896, 2.392, 15.561], [9.495, 9.501, 8.989], [7.973, 9.884, 5.449], [5.726, 4.216, 5.849], [7.394, 2.097, 5.716], [3.8, 10.243, 7.677], [8.112, 0.828, 14.826], [7.485, 3.846, 7.766], [7.468, 5.874, 9.637], [7.238, 3.66, 6.153], [0.405, 1.994, 6.932], [1.766, 3.42, 9.382], [7.92, 4.99, 12.019], [1.698, 5.361, 7.919], [4.819, 10.116, 13.054], [2.68, 9.256, 8.3], [3.96, 3.805, 10.811], [2.369, 9.658, 11.4], [10.198, 1.337, 13.471], [7.784, 0.582, 7.779], [1.443, 4.853, 6.389], [3.001, 4.612, 5.878], [3.772, 3.609, 14.677], [8.394, 4.509, 5.374], [8.338, 4.94, 8.624], [3.43, 1.327, 7.573], [1.965, 6.646, 8.858], [0.536, 7.417, 8.915], [7.511, 9.306, 11.549], [4.382, 4.26, 8.176], [9.543, 4.27, 9.54], [0.031, 8.687, 8.045], [7.431, 8.528, 7.621], [2.277, 9.636, 9.811], [3.869, 10.062, 11.767], [6.248, 9.573, 12.49], [0.649, 3.451, 6.296], [0.347, 5.81, 5.585], [7.128, 9.79, 10.059], [4.195, 2.248, 6.485], [9.213, 5.822, 5.9], [9.158, 5.789, 7.527], [7.494, 3.863, 13.105], [9.852, 1.128, 6.052], [1.937, 8.222, 12.053], [0.824, 1.757, 12.318], [8.248, 0.815, 6.225], [3.086, 7.684, 8.24], [8.273, 8.459, 6.206], [10.147, 2.132, 8.328], [2.172, 6.575, 11.932], [3.458, 3.447, 9.387], [3.798, 1.894, 9.045], [8.614, 1.017, 13.317], [0.903, 5.834, 12.563], [5.862, 6.526, 11.788], [9.689, 1.133, 21.246], [5.766, 9.97, 21.946], [10.58, 2.359, 11.022], [4.492, 2.827, 23.144], [5.965, 6.29, 21.634], [1.712, 1.152, 17.334], [10.078, 7.987, 20.767], [3.456, 4.876, 19.254], [9.602, 6.202, 15.742], [10.513, 10.06, 15.813], [7.496, 7.288, 14.188], [3.385, 7.853, 22.89], [3.53, 6.542, 17.612], [1.597, 4.503, 21.451], [5.859, 2.757, 21.604], [8.319, 1.09, 22.782], [0.928, 6.499, 21.434], [7.951, 4.291, 14.567], [7.198, 0.81, 17.528], [7.579, 6.32, 15.861], [3.145, 4.506, 22.753], [3.946, 9.808, 23.339], [9.458, 3.987, 20.929], [7.707, 6.894, 20.589], [0.527, 2.701, 21.711], [2.825, 0.886, 19.057], [6.564, 8.239, 22.436], [7.414, 6.078, 23.131], [4.351, 4.41, 21.108], [6.88, 4.476, 21.227], [2.002, 5.643, 15.352], [9.279, 9.611, 22.744], [1.691, 8.448, 21.981], [0.671, 5.881, 16.87], [6.786, 2.703, 19.48], [8.064, 0.858, 19.323], [8.286, 4.399, 19.054], [8.54, 7.712, 22.305], [0.796, 7.669, 17.566], [9.688, 2.76, 23.263], [7.563, 8.308, 16.679], [2.014, 2.836, 23.316], [2.116, 6.262, 23.195], [1.669, 0.844, 21.775], [7.55, 9.546, 20.254], [7.664, 8.093, 18.788], [7.625, 3.746, 17.256], [7.788, 6.144, 18.117], [10.776, 9.94, 21.182], [4.419, 7.88, 21.232], [5.714, 8.549, 18.663], [5.956, 2.586, 17.578], [6.703, 0.147, 23.522], [3.838, 5.197, 16.133], [2.062, 4.39, 17.668], [1.868, 2.575, 19.704], [10.139, 4.768, 18.314], [3.956, 7.765, 19.131], [0.617, 2.916, 17.972], [5.076, 6.079, 19.604], [8.451, 4.404, 22.629], [7.968, 2.357, 12.66], [6.982, 1.029, 21.217], [2.374, 6.48, 19.948], [9.418, 2.277, 18.838], [7.213, 2.843, 23.112], [9.844, 6.136, 22.641], [4.369, 1.031, 21.268], [4.57, 6.118, 23.153], [0.686, 9.585, 17.619], [3.244, 1.226, 22.914], [4.626, 4.09, 17.699], [10.38, 2.81, 16.121], [0.738, 1.347, 15.224], [4.747, 4.967, 11.948], [5.148, 9.794, 16.502], [4.503, 8.999, 14.161], [8.496, 10.072, 16.339], [9.207, 9.733, 18.281], [1.74, 2.644, 13.257], [5.44, 6.098, 15.413], [9.985, 7.722, 13.621], [2.983, 9.42, 18.354], [5.55, 7.295, 13.698], [4.507, 1.315, 18.212], [2.054, 4.534, 13.668], [0.96, 10.404, 19.457], [8.445, 2.82, 15.746]]}, "run_times": ["melt and quench of 2 cells with the learned potential PET-MAD, 64 runs (160 atoms): 1,922 to 4,741 s each on 4 vCPUs (AMD EPYC, Intel Xeon).", "r²SCAN relaxation, 128 runs (160 atoms): 96 to 1,049 s each on 16 vCPUs (AMD EPYC, Intel Xeon).", "HSE06 single point, 4 runs (160 atoms): 416 to 700 s each on 16 vCPUs (AMD EPYC, Intel Xeon)."]}